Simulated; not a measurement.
{"formula": "Sr2CdAsP", "space_group": "Cmc2_1", "property": "refractive index and optical absorption", "method": {"name": "r²SCAN+rVV10 by independent particles, moved to HSE06's gap, without excitons, local fields, phonons or spin–orbit coupling", "program": "dft", "known_error": "In our tests on 54 crystals with direct gaps over 1.2 eV, it missed the refractive index measured below the gap by 3% on average, while Abbe numbers were about a quarter too high, and absorption near the edge was often only half the measured."}, "notes": ["The onsets share the error of HSE06's gap. In our tests on 150 semiconductors to which it gave 1 to 4 eV, HSE06 missed the measured gap by 0.3 eV on average, and was up to about 1 eV too narrow in ionic ones.", "The remaining notes are on the crystal's structure and ground state.", "The gap in r²SCAN+rVV10 is typically 20 to 30% too narrow, by our tests."], "caution": "Some of these results are doubtful; see the notes after them.", "structure": {"cell": {"a": 4.4, "b": 16.842, "c": 7.427}, "sites": [["Sr", "4a", 0, 0.0334, 0], ["Sr", "4a", 0, 0.1997, 0.3303], ["Cd", "4a", 0, 0.4048, 0.1528], ["As", "4a", 0, 0.1759, 0.749], ["P", "4a", 0, 0.4399, 0.7946]], "relaxed_in": "r²SCAN+rVV10", "starting_structure": "a calculated one from the Open Quantum Materials Database"}, "values": {"refractive_index_at_long_wavelengths": 2.9, "electronic_permittivity": 8.43, "refractive_index_at_589_nm": 3.43, "refractive_index_at_589_nm_by_polarisation": {"along a": 3.43, "along b": 3.49, "along c": 3.38}, "birefringence_at_long_wavelengths": 0.056, "birefringence_at_589_nm": 0.108, "abbe_number": null, "onset_of_direct_absorption_at_1_per_μm_eV": 1.66, "onset_above_band_gap_eV": 0.18, "onset_of_direct_absorption_at_10_per_μm_eV": 2.44, "direct_absorption_at_589_nm_per_μm": 3.9, "efficiency_of_an_ideal_solar_cell_0.5_μm_thick_by_direct_absorption_percent": 26.1}, "ground_state": {"method": "r²SCAN+rVV10", "program": "dft", "energy_above_hull_meV_per_atom": 7, "magnetic_order": "none"}, "notes_on_the_results": {"notes": ["Every transition is moved up by 0.30 eV, which makes the least direct gap 1.48 eV, as in HSE06. That is also its band gap.", "The transition across r²SCAN+rVV10's least direct gap, at Γ, is allowed: its Kane energy 2|p|²/m is 1.15 eV, as a mean over polarisations (3.4 along a, 0.00 along b and 0.00 along c).", "The polarisations' onsets lie close together: their spread, from where one reaches 1 per μm to where all do, is 0.04 eV.", "Up to 8 eV, the mean ε₂, smoothed by 0.1 eV, has a peak of 14 at 4.1 eV.", "Light of 589 nm lies above the direct gap, so the index there is the real part of a complex one, which we haven't tested and which can change fast with the wavelength. The mean index rises by 0.3690 from 656 to 486 nm, for an Abbe number of 6.6, which doesn't count, since the crystal absorbs at or near those wavelengths.", "Sunlight (AM1.5G) offers 29.8 mA/cm² above the band gap of 1.48 eV, of which a film 500 nm thick on a mirror, with no reflection at its front, absorbs 24.2. With only the radiative loss of a perfect absorber with that gap, a film's efficiency would be 26.1%."]}, "run_times": {"this_property": ["HSE06 single point (10 atoms, 48 k-points): 35 s on 16 vCPUs (Intel Xeon).", "r²SCAN+rVV10 single point with independent-particle optics (10 atoms, 60 k-points, 30-point k-mesh for the optics, 130 bands, k·p interpolation between the k-points): 1.8 min on 4 vCPUs (Intel Xeon).", "r²SCAN+rVV10 single point with independent-particle optics (10 atoms, 60 k-points, 1 k-point for the optics, 36 empty bands): 66 s on 4 vCPUs (Intel Xeon).", "Together these used 21 vCPU-minutes."]}}